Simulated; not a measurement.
{"formula": "LaPdGeSi", "space_group": "Cmcm", "property": "optical response and colour of a metal", "method": {"name": "r²SCAN", "program": "dft", "known_error": "In our tests on 21 metals, its reflectance near 633 nm missed the measured one by 4 percentage points in the median, but by 19 to 28 in copper, TiN and AuAl₂, and in an earlier test by 38 in VN."}, "notes": ["The spectrum is that of independent particles, without local fields or spin–orbit coupling. The free electrons' damping isn't calculated, but taken as 0.1 eV. The transitions between bands are smeared by 0.1 eV, and their lifetimes, which would smooth peaks and dips, are left out.", "A reflectance is a flat surface's at normal incidence, and the colour is that of its mirror reflection in daylight. They and ε are means over polarisations. The film is free-standing and has that mean ε, and the sunlight is AM1.5G. The sphere is far smaller than the wavelength, and a value for a range is a mean over photon energy.", "r²SCAN misplaces the f levels of La, so the transitions from or to them are unreliable.", "The lowest plasmon is taken as the first energy at which ε₁ rises through zero with an ε₂ under 2, or under 5 if that zero is sharp. The strongest peak of energy loss can lie far higher. Over 8 eV ε₁ often grazes zero, so the plasmon can be many eV wide, and another zero could have counted. Its energy hasn't been tested against measurement."], "values": {"unscreened_plasma_energy_of_free_electrons_eV": 4.39, "least_unscreened_plasma_energy_over_polarisations_eV": 3.33, "polarisation_of_plasmon_and_onset": "along a", "lowest_plasmon_eV": 15.21, "interband_onset_eV": null, "reflectance_percent": {"450 nm": 45, "550 nm": 48, "633 nm": 52, "650 nm": 53}, "permittivity_at_633_nm": {"ε1": -0.44, "ε2": 17}, "interband_ε2": {"0.5 eV": 37, "0.75 eV": 29, "1 eV": 23, "1.25 eV": 18, "1.5 eV": 19, "2 eV": 16, "3 eV": 12, "5 eV": 7.5}, "plasmonic_quality_−ε1/ε2_at_633_nm": 0.03, "colour_CIELAB": {"L*": 75, "a*": 1, "b*": 4, "C*": 4}, "sunlight_absorbed_by_an_opaque_piece_percent": 45, "daylight_through_a_10_nm_film_percent": 29, "width_of_hyperbolic_range_eV": 0.0, "absorption_of_a_small_sphere_in_water_um2_per_um3": {"400 to 700 nm": 17, "700 to 1350 nm": 6.7}, "mean_interband_ε2_from_800_to_2500_nm": 24}, "structure": {"cell": {"a": 4.342, "b": 17.382, "c": 4.314}, "sites": [["La", "4c", 0, 0.1079, 0.25], ["Pd", "4c", 0, 0.3157, 0.25], ["Ge", "4c", 0, 0.4609, 0.25], ["Si", "4c", 0, 0.7497, 0.25]], "relaxed_in": "r²SCAN", "starting_structure": "a guess, made by putting other elements into another crystal's structure, and relaxing or resizing it with learned potentials"}, "ground_state": {"method": "r²SCAN", "program": "dft", "energy_above_hull_meV_per_atom": 0, "magnetic_order": "none"}, "notes_on_the_results": {"notes": ["The free electrons' plasma energy is 4.39 eV (4.9 along a, 3.3 along b and 4.8 along c). The plasmon is given for light polarised along a, where the crystal conducts best. That polarisation's ε₁ first rises through zero at 1.65 eV, but with an ε₂ of 16 that is too damped to count as a plasmon. The lowest zero that is sharp, or has little loss, is the plasmon at 15.21 eV.", "For light polarised along a, the ε₂ of the transitions between bands is already over 1 at 0.3 eV, the lowest energy that is looked at, so no onset is given. A clear window, in which it stays under 1 just above the plasmon, is looked for only where the plasmon lies under 5 eV.", "At 633 nm, by axis, ε is −1.6 + 15i along a, 4.3 + 19i along b and −4.1 + 18i along c. Depending on the polarisation, it reflects 52% along a, 49% along b and 57% along c, a contrast of 7 points by the unrounded values.", "The absorption of a small sphere of it in water has no strong, clear peak between 0.5 and 5 eV, but rises to 60 μm² per μm³ by 5 eV. The sphere's plasmon needs ε₁ near −3.5 and a small ε₂.", "From 1.06 eV to 6.13 eV, ε₁ is negative for one polarisation and positive for another. But to count as hyperbolic it has to be larger in size than ε₂ in both, and no such range is 0.05 eV wide. Within that stretch it comes nearest at 1.26 eV, where ε is −3.1 + 19i along a, 6.0 + 17i along b and −8.2 + 23i along c.", "The remaining notes are on the crystal's structure and ground state.", "The crystal's relaxation began in space group P2_1/m with 8 atoms in the primitive cell, and ended within 0.03 Å of the higher symmetry of space group Cmcm."]}, "run_times": {"this_property": ["r²SCAN single point with independent-particle optics (8 atoms, 360 k-points, 81 empty bands): 51 min on 4 vCPUs (AMD EPYC)."]}}